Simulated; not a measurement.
{"formula": "Zr2NbAl", "space_group": "P4/mmm", "property": "plasma frequency and Fermi velocity", "method": {"name": "r²SCAN", "program": "The DFT code and BoltzTraP2 26.3.1", "known_error": "In our tests on 28 metals, its plasma frequencies missed the measured ones by 13% in the median and were mostly too high, most of all in the magnets Fe and FeSn, at 1.7 and 2.6 times the measured."}, "notes": ["BoltzTraP2 interpolated the bands from 1477 irreducible k-points. The sums over the Fermi surface are at 300 K, without spin–orbit coupling. The plasma frequency is Drude's, unscreened. All electrons are taken to have one mean free path λ, which isn't calculated. Correlations that make electrons heavier are left out."], "caution": "The crystal's structure or ground state is in some doubt; see the notes after the results.", "structure": {"cell": {"a": 3.508, "c": 6.484}, "sites": [["Zr", "2g", 0, 0, 0.2467], ["Nb", "1c", 0.5, 0.5, 0], ["Al", "1d", 0.5, 0.5, 0.5]], "relaxed_in": "r²SCAN", "starting_structure": "a calculated one from the Alexandria database"}, "values": {"plasma_frequency_eV": 4.56, "rms_fermi_velocity_1e5_m_per_s": 3.8, "resistivity_times_mean_free_path_1e-16_ohm_m2": 9.6, "lowest_plasma_frequency_eV": 2.88, "highest_plasma_frequency_eV": 5.2, "resistivity_times_mean_free_path_along_best_axis_1e-16_ohm_m2": 7.48, "resistivity_times_mean_free_path_along_worst_axis_1e-16_ohm_m2": 22.1}, "ground_state": {"method": "r²SCAN", "program": "dft", "energy_above_hull_meV_per_atom": 80, "magnetic_order": "none"}, "notes_on_the_results": {"notes": ["The plasma frequency is 5.20 eV in the ab plane and 2.88 along c, with a root mean square of 4.56. On their own k-mesh, these sums have 1.10 states per eV and atom at the Fermi level.", "The resistivity times λ is 7.48 × 10⁻¹⁶ Ω m² in the ab plane and 22.1 along c, with a harmonic mean of 9.60.", "The remaining notes are on the crystal's structure and ground state.", "Another structure of this formula, one built by analogy with a form of Ti₂NbAl, in space group Cmcm, lies 29 meV per atom below the crystal."]}, "run_times": {"this_property": ["r²SCAN single point with band energies, 6 runs (4 atoms, 512 k-points): from 7 s to 16 s (both of those: bands at 320 k-points) on 4 vCPUs (Intel Xeon), summing to 64 s.", "r²SCAN single point with band energies (4 atoms, 512 k-points, bands at 1,477 k-points): 6 s on 16 vCPUs (AMD EPYC).", "BoltzTraP2, band interpolation and Boltzmann transport, 4 runs (4 atoms, 5 bands): from 4 s (105 irreducible k-points) to 15 s (1,477 irreducible k-points) on 4 vCPUs (AMD EPYC), summing to 28 s.", "Together these used 7.7 vCPU-minutes."]}}